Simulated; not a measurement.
{"formula": "HoRhIn5", "space_group": "P4/mmm", "property": "electron–phonon coupling and superconductivity", "method": {"name": "Harmonic phonons and their coupling to the electrons by linear response in r²SCAN, without spin–orbit coupling, and then the isotropic Eliashberg equations, with an assumed μ* of 0.13, the conventional value (arXiv:cond-mat/9604124), which we take at the phonons' root mean square energy", "program": "our DFT code", "known_error": "In our tests on 39 superconductors it gave 0.3 to 5.5 times the measured transition temperature, and typically 1.3 times, on 20 its λ was typically 1.5 times the value inferred from experiment, and a few metals that hardly superconduct, or don't, got transitions of up to 12 K, but no crystal in those tests has 4f moments."}, "notes": ["The mesh of phonons stands for a supercell 12 Å wide. The electrons' smearing of 0.4 eV, with which the phonons were calculated, can hide a weak charge-density wave. For the sums over the Fermi surface, the phonons and their coupling were interpolated onto a much denser mesh.", "With an eighth of the points on the mesh for the Fermi surface, λ comes out within 1%. The full mesh's density of states is within 3% of the converged one. The phonons' own mesh wasn't refined. At q = (0, 0, 0.5), q = (0.5, 0, 0.5) and q = (0.5, 0.5, 0.5) in the reciprocal axes of the cell that is given, where a distortion would double the primitive cell, the phonons are merely interpolated, so an instability there could be missed.", "The 4f moments of Ho, which would break the pairs and could remove any transition, are left out.", "A transition temperature of zero means that none was found down to 0.1 K.", "The remaining notes are on the crystal's structure and ground state.", "Ho is calculated as trivalent, with its 4f electrons held in the core, so their moment and levels are left out. Its PAW file is pslibrary's, regenerated with an added f projector that was set by agreement with VASP."], "values": {"electron_phonon_coupling_lambda": 0.3, "lambda_by_the_element_that_moves": {"Ho": 0.05, "Rh": 0.03, "In": 0.22}, "three_lowest_branches_share_of_lambda_percent": 21, "most_strongly_coupled_share_of_the_zone_that_gives_half_of_lambda_percent": 43, "superconducting_temperature_without_4f_moments_K": 0.0, "superconducting_temperature_at_other_mu_star_without_4f_moments_K": {"0.10": 0, "0.16": 0}, "superconducting_temperature_anisotropic_without_4f_moments_K": 0.0, "sommerfeld_coefficient_with_phonon_enhancement_mJ_per_K2_per_mol_of_formula_units": 6.6, "states_of_both_spins_at_fermi_level_per_eV_per_atom": 0.31, "plasma_energy_eV": 5.0, "root_mean_square_fermi_speed_1e6_m_per_s": 0.83, "coupling_weighted_logarithmic_mean_phonon_energy_meV": 11, "coupling_weighted_root_mean_square_phonon_energy_meV": 13, "lambda_times_mean_square_phonon_energy_meV2": 49, "phonon_energy_below_which_half_of_lambda_lies_meV": 11, "highest_phonon_energy_meV": 24}, "structure": {"cell": {"a": 4.618, "c": 7.416}, "sites": [["Ho", "1a", 0, 0, 0], ["Rh", "1b", 0, 0, 0.5], ["In", "1c", 0.5, 0.5, 0], ["In", "4i", 0, 0.5, 0.3005]], "relaxed_in": "r²SCAN", "starting_structure": "a calculated one from the Materials Project"}, "ground_state": {"method": "r²SCAN", "program": "our DFT code", "energy_above_hull_meV_per_atom": 0, "magnetic_order_without_4f_moments": "none"}, "run_times": {"this_property": ["Our DFT code, r²SCAN single point, 2 runs (7 atoms): 5 s (75 k-points) and 19 s (576 k-points) on 4 vCPUs (Intel Xeon).", "Our DFT code, r²SCAN relaxation (7 atoms, 256 k-points, 2 steps): 13 s on 4 vCPUs (Intel Xeon).", "Our DFT code, r²SCAN DFPT electron–phonon coupling with its ground state, Boltzmann resistivity and Eliashberg equations (7 atoms, 216 k-points, 8-point q-mesh, 4,096-point fine k- and q-mesh): 28 min on 16 vCPUs (AMD EPYC).", "Together these used 7.4 vCPU-hours."]}}